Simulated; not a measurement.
{"formula": "Zn2Te2O7", "space_group": "P1", "property": "refractive index and optical absorption", "method": {"name": "r²SCAN by independent particles, moved to HSE06's gap, without excitons, local fields, phonons or spin–orbit coupling", "program": "dft", "known_error": "In our tests on 54 crystals with direct gaps over 1.2 eV, it missed the refractive index measured below the gap by 3% on average, while Abbe numbers were about a quarter too high, and absorption near the edge was often only half the measured."}, "notes": ["If p, d or f levels of Te form a band edge, spin–orbit coupling mixes them, which can brighten a weak or forbidden transition, though not one that parity forbids, and can shrink the spread between polarisations.", "The onsets share the error of HSE06's gap. In our tests on 31 oxides and halides of Zn, Cd, Ga, In, Ge, Sn or Sb, HSE06's gap was nearly always narrower than the measured one, by 0.55 eV on average.", "The remaining notes are on the crystal's structure and ground state.", "The gap of an oxide of Zn, Cd, In or tetravalent Sn in r²SCAN is often half the real one."], "values": {"refractive_index_at_long_wavelengths": 2.01, "electronic_permittivity": 4.05, "refractive_index_at_589_nm": 2.08, "refractive_index_at_589_nm_by_polarisation": {"at 36° from b": 2.0, "at 33° from a": 2.1, "at 7° from c": 2.15}, "birefringence_at_long_wavelengths": 0.123, "birefringence_at_589_nm": 0.149, "abbe_number": 19, "onset_of_direct_absorption_at_1_per_μm_eV": 3.3, "onset_above_band_gap_eV": 0.13, "onset_of_direct_absorption_at_10_per_μm_eV": 4.04, "direct_absorption_at_589_nm_per_μm": 0, "efficiency_of_an_ideal_solar_cell_0.5_μm_thick_by_direct_absorption_percent": 2.1}, "structure": {"cell": {"a": 5.265, "b": 5.354, "c": 10.575, "alpha": 97.47, "beta": 90.92, "gamma": 93.47}, "sites": [["Zn", "1a", 0, 0, 0], ["Zn", "1a", 0.1042, 0.6268, 0.2624], ["Zn", "1a", 0.4965, 0.0286, 0.7949], ["Zn", "1a", 0.6152, 0.7239, 0.4783], ["Te", "1a", 0.194, 0.0957, 0.514], ["Te", "1a", 0.4019, 0.5307, 0.0059], ["Te", "1a", 0.6158, 0.22, 0.2589], ["Te", "1a", 0.9386, 0.5652, 0.7526], ["O", "1a", 0.1096, 0.2694, 0.679], ["O", "1a", 0.1253, 0.7158, 0.0823], ["O", "1a", 0.2549, 0.6762, 0.8399], ["O", "1a", 0.273, 0.2083, 0.9313], ["O", "1a", 0.3136, 0.8567, 0.3794], ["O", "1a", 0.3415, 0.3788, 0.1802], ["O", "1a", 0.3695, 0.3622, 0.4509], ["O", "1a", 0.4174, 0.9348, 0.6151], ["O", "1a", 0.7026, 0.3593, 0.8222], ["O", "1a", 0.7766, 0.5379, 0.3232], ["O", "1a", 0.7936, 0.8501, 0.8486], ["O", "1a", 0.7872, 0.2118, 0.1036], ["O", "1a", 0.866, 0.0558, 0.4468], ["O", "1a", 0.8978, 0.6748, 0.5978]], "relaxed_in": "r²SCAN", "starting_structure": "a calculated one from the Alexandria database"}, "ground_state": {"method": "r²SCAN", "program": "dft", "energy_above_hull_meV_per_atom": 85, "magnetic_order": "none"}, "notes_on_the_results": {"notes": ["Every transition is moved up by 0.94 eV, which makes the least direct gap 3.30 eV, as in HSE06. The band gap in HSE06 is 3.17 eV, and without phonons nothing is absorbed between the two.", "The transition across r²SCAN's least direct gap, at Γ, is weak: its Kane energy 2|p|²/m is 0.49 eV, as a mean over polarisations. The first transition at that point whose mean Kane energy is 1 eV or more lies 0.79 eV higher.", "Some polarisation reaches 1 per μm at 3.30 eV, and at 3.48 eV all of them do, a spread of 0.18 eV. The first polarisation lies at 20° from c and the last at 24° from b, 88° apart.", "Up to 10 eV, the mean ε₂, smoothed by 0.1 eV, has peaks of 2.2 at 4.8 eV, 3.4 at 6.0 eV, 3.3 at 7.0 eV and 3.5 at 8.5 eV.", "Sunlight (AM1.5G) offers 1.1 mA/cm² above the band gap of 3.17 eV, of which a film 500 nm thick on a mirror, with no reflection at its front, absorbs 0.8 by direct transitions. With only the radiative loss of a perfect absorber with that gap, a film's efficiency would be 2.1%."]}, "run_times": {"this_property": ["HSE06 single point with band energies (22 atoms, 36 k-points, bands at 5 k-points): 50 s on 16 vCPUs (AMD EPYC).", "r²SCAN single point with independent-particle optics (22 atoms, 64 k-points, 163 bands, k·p interpolation between the k-points): 41 s on 16 vCPUs (AMD EPYC).", "r²SCAN single point with independent-particle optics (22 atoms, 64 k-points, 1 k-point for the optics, 32 empty bands): 30 s on 16 vCPUs (AMD EPYC).", "Together these used 32 vCPU-minutes."]}}